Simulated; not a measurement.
{"formula": "Hf9Re4Si", "space_group": "P6_3/mmc", "property": "relaxed structure and formation energy", "method": {"name": "r²SCAN", "program": "dft", "known_error": "On alloys and other crystals with few anions or none in our tests, it missed measured formation enthalpies by 0.05 eV per atom and volumes by 1.5% on average. Its competing phases and elements may have used any of our builds. Put on one zero, their energies agreed within 0.13 meV per atom in nine of ten, but about one magnetic run in fifty ended in another state."}, "notes": ["A learned potential took the relaxation's first steps, and DFT finished it. No distortion of lower symmetry was looked for, except any that an order of spins or orbitals brings, so the crystal may be unstable against one.", "The values with spin–orbit coupling rest on a further run, with no atom moved. All the others leave it out.", "The hull is built from a list of measured and predicted phases of these elements, in the same method. Most of those were relaxed by a learned potential and then loosely by DFT, which in a few left the potential's cell as it was.", "In our tests the cohesive energies of 22 transition metals missed by 0.4 eV per atom on average, and a compound carries its elements' errors in proportion.", "The states at the Fermi level are averaged over about 0.1 eV.", "A label such as Hf1 counts that element's sites, in the structure's order.", "The formation energy is relative to hcp Hf, hcp Re and diamond Si.", "Our list of phases has no other structure of this formula, so none was compared."], "structure": {"cell": {"a": 8.544, "c": 8.629}, "sites": [["Hf", "6h", 0.54, 0.08, 0.25], ["Hf", "12k", 0.1947, 0.3894, 0.0483], ["Re", "2a", 0, 0, 0], ["Re", "6h", 0.8911, 0.7822, 0.25], ["Si", "2c", "1/3", "2/3", 0.25]], "relaxed_in": "r²SCAN", "before_relaxation": {"source": "a calculated one from the Materials Project", "space_group": "P6_3/mmc", "cell": {"a": 8.535, "c": 8.627}, "sites": [["Hf", "6h", 0.5404, 0.0808, 0.25], ["Hf", "12k", 0.1944, 0.3888, 0.0485], ["Re", "2a", 0, 0, 0], ["Re", "6h", 0.8903, 0.7806, 0.25], ["Si", "2c", "1/3", "2/3", 0.25]]}}, "values": {"formation_energy_eV_per_atom": -0.41, "energy_above_hull_meV_per_atom": 0, "cohesive_energy_eV_per_atom": 6.99, "band_gap_eV": 0.0, "states_at_fermi_level_per_eV_per_atom": 0.61, "unenhanced_sommerfeld_coefficient_mJ_per_K2_per_mol_of_atoms": 1.45, "density_g_per_cm3": 14.49, "volume_Å3_per_atom": 19.48, "magnetic_order": "none", "formation_energy_with_spin_orbit_eV_per_atom": -0.416, "band_gap_with_spin_orbit_eV": 0.0, "states_at_fermi_level_with_spin_orbit_per_eV_per_atom": 0.63, "dimensions_of_bonding": 3, "is_polar": false, "nearest_neighbours_Å": {"Hf–Si": 2.69, "Re–Re": 2.69, "Hf–Re": 2.87}, "neighbours": {"Hf1": "2 Re at 2.88 Å, 1 Si at 3.06 Å and 10 Hf (4 at 3.21, 4 at 3.24 and 2 at 3.25 Å)", "Hf2": "1 Si at 2.69 Å, 4 Re (1 at 2.87, 1 at 2.91 and 2 at 3.05 Å) and 9 Hf at 3.00 to 3.55 Å", "Re1": "6 Re at 2.69 Å and 6 Hf at 2.91 Å [icosahedron]", "Re2": "4 Re (2 at 2.69 and 2 at 2.79 Å) and 8 Hf (2 at 2.87, 2 at 2.88 and 4 at 3.05 Å) [icosahedron]", "Si": "9 Hf (6 at 2.69 and 3 at 3.06 Å)"}, "lowest_mixture_of_other_formulas": [{"formula": "Hf3Re", "space_group": "Immm", "share_of_atoms": 0.571, "formation_energy_eV_per_atom": -0.222, "structure_is_from": "Alexandria"}, {"formula": "HfRe2", "space_group": "P6_3/mmc", "share_of_atoms": 0.214, "formation_energy_eV_per_atom": -0.443, "structure_is_from": "the Materials Project"}, {"formula": "Hf2Si", "space_group": "I4/mcm", "share_of_atoms": 0.214, "formation_energy_eV_per_atom": -0.789, "structure_is_from": "the Materials Project"}], "energy_above_that_mixture_meV_per_atom": -19}, "notes_on_the_results": {"notes": ["The relaxed crystal is itself among the listed phases, one from the Materials Project, and the Materials Project or the COD lists a sample in its space group.", "No lower state came from starting with parallel spins."]}, "run_times": {"relaxation_and_ground_state": ["r²SCAN single point, 2 runs (28 atoms): 31 s (4×4×4 k-mesh, light settings) and 40 s (3×3×3 k-mesh, spin-polarised) on 4 vCPUs (Intel Xeon).", "r²SCAN single point, 3 runs (28 atoms): from 10 s to 50 s (both of those: 4×4×4 k-mesh, spin-polarised, light settings) on 16 vCPUs, summing to 88 s.", "r²SCAN relaxation (28 atoms, 5×5×5 k-mesh, 5 steps): 45 s on 16 vCPUs (Intel Xeon).", "r²SCAN single point with band energies (28 atoms, 5×5×5 k-mesh, bands at 58 k-points): 56 s on 16 vCPUs (Intel Xeon).", "r²SCAN single point with density of states (28 atoms, 4×4×4 k-mesh, 8×8×8 k-mesh for the density of states): 17 s on 16 vCPUs (AMD EPYC).", "r²SCAN+SOC single point with density of states (28 atoms, 4×4×4 k-mesh, 8×8×8 k-mesh for the density of states): 3.2 min on 16 vCPUs (Intel Xeon).", "Together these used 1.8 vCPU-hours."]}}